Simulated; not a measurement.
{"formula": "BaGd2O4", "space_group": "Pnma", "property": "effective masses", "method": {"name": "r²SCAN without spin–orbit coupling or phonons, as the bare bands' conductivity masses, averaged over each edge's carriers at 300 K", "program": "The DFT code and BoltzTraP2 26.3.1"}, "notes": ["A carrier's mass is the harmonic mean over directions.", "The distance to the next band is the least at one k-point, among the states within 0.1 eV of the edge.", "Spin–orbit coupling on its heavy atoms can change the masses markedly.", "The moments are held in their order, which a real crystal may have lost at 300 K. Another order, even of nearly the same energy, can halve or double a heavy mass.", "The remaining notes are on the crystal's structure and ground state.", "The gap in r²SCAN is typically 20 to 30% too narrow, by our tests.", "r²SCAN can choose the wrong magnetic order, or give one to a crystal that really has none."], "caution": "Some of these results are doubtful; see the notes after them.", "structure": {"cell": {"a": 10.5, "b": 3.514, "c": 12.259}, "sites": [["Ba", "4c", 0.2475, 0.25, 0.1483], ["Gd", "4c", 0.076, 0.25, 0.3887], ["Gd", "4c", 0.0773, 0.25, 0.8897], ["O", "4c", 0.071, 0.25, 0.575], ["O", "4c", 0.2897, 0.25, 0.8361], ["O", "4c", 0.3816, 0.25, 0.5187], ["O", "4c", 0.4826, 0.25, 0.2829]], "relaxed_in": "r²SCAN", "starting_structure": "a calculated one from the Materials Project"}, "values": {"electron_mass_mₑ": 0.74, "electron_masses_by_direction_mₑ": {"along b": 0.44, "along c": 1.0, "along a": 1.2}, "electron_density_of_states_mass_mₑ": 0.8, "effective_density_of_conduction_states_at_300_K_per_cm3": 1.8e+19, "conduction_bottom_at": "Γ", "distance_to_the_next_conduction_band_of_its_spin_eV": 0.34, "hole_mass_mₑ": 5.7, "hole_masses_by_direction_mₑ": {"along b": 4.5, "along c": 4.6, "along a": 12}, "hole_density_of_states_mass_mₑ": 5.8, "effective_density_of_valence_states_at_300_K_per_cm3": 3.5e+20, "valence_top_at": "Γ", "distance_to_the_next_valence_band_of_its_spin_eV": 0.0}, "ground_state": {"method": "r²SCAN", "program": "dft", "energy_above_hull_meV_per_atom": 0, "magnetic_order": "antiferromagnetic"}, "notes_on_the_results": {"notes": ["The remaining notes are on the crystal's structure and ground state.", "An estimate puts this formula's other structure higher. It rests on a stored DFT result in the DFT code's r²SCAN."], "on_the_method": {"known_error": "We have no test on magnets or on bands as narrow as its holes', whose masses depend strongly on the functional, and whose real carriers often hop as small polarons."}}, "run_times": {"this_property": ["r²SCAN single point with band energies, 7 runs (28 atoms, 108 k-points, spin-polarised): from 3.6 min (bands at 139 k-points) to 9.6 min (bands at 168 k-points) on 16 vCPUs (AMD EPYC), summing to 46 min.", "BoltzTraP2, band interpolation and Boltzmann transport (28 atoms, 26 bands, 321 irreducible k-points): 7 s on 4 vCPUs (AMD EPYC).", "Together these used 12 vCPU-hours."]}}